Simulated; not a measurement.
{"formula": "GdIrGe2", "space_group": "Immm", "property": "magnetic moments under pressure", "method": {"name": "r²SCAN, from cells of slightly less and more volume with the shape and atoms relaxed, at 0 K", "program": "dft", "known_error": "In our tests of r²SCAN on three strongly magnetic metals, the net moment's fall with pressure was within 12% of the measured one in two of them, but three times too small in YFe₂, and in 29 crystals whose d ln m/d ln V was 1 or more, another meta-GGA found no magnetic order in half, and typically differed by a factor of two in the rest."}, "notes": ["The values leave out spin–orbit coupling.", "The remaining notes are on the crystal's structure and ground state.", "r²SCAN can choose the wrong magnetic order in a metal."], "caution": "The crystal's structure or ground state is in some doubt; see the notes after the results.", "values": {"log_moment_slope_with_log_volume": 0.03, "hydrostatic_bulk_modulus_GPa": 131}, "structure": {"cell": {"a": 4.301, "b": 8.872, "c": 16.082}, "sites": [["Gd", "4g", 0, 0.2395, 0], ["Gd", "4i", 0, 0, 0.2062], ["Ir", "8l", 0, 0.2481, 0.3542], ["Ge", "4i", 0, 0, 0.4223], ["Ge", "4j", 0.5, 0, 0.077], ["Ge", "8l", 0, 0.3459, 0.2001]], "relaxed_in": "r²SCAN", "starting_structure": "a calculated one from the Open Quantum Materials Database"}, "ground_state": {"method": "r²SCAN", "program": "dft", "energy_above_hull_meV_per_atom": 0, "magnetic_order": "antiferromagnetic", "kind_of_order_is_decided_in_this_method": false}, "notes_on_the_results": {"notes": ["With 2% less and more volume (steps of 0.02 in ln V), and the shape and atoms relaxed, in the same magnetic order, the pressure changes by +2.74 and −2.49 GPa, which is a bulk modulus of 131 GPa. Each 1% of volume changes a by 0.35%, b by 0.30% and c by 0.35%.", "The integral of the spin density's size, which is 1.82 μB per atom, changes by −0.05% when squeezed and by +0.05% when stretched, so d ln m/d ln V is 0.03.", "The remaining notes are on the crystal's structure and ground state.", "The magnetic order is undecided, since the lowest states are too close to rank with confidence."]}, "run_times": {"this_property": ["r²SCAN relaxation in a fixed cell, 7 runs (16 atoms, 288 k-points, spin-polarised): from 89 s (3 steps) to 3.1 min (5 steps) on 16 vCPUs, summing to 16 min."]}}